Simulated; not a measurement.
{"formula": "Ca3SnTe4", "space_group": "P4/mmm", "property": "Seebeck coefficient against doping and temperature", "of": {"carriers": "holes"}, "method": {"name": "Boltzmann equation at a constant relaxation time, on r²SCAN's bands with spin–orbit coupling and without rVV10", "program": "The DFT code and BoltzTraP2 26.3.1", "known_error": "In our tests on 18 doped crystals with gaps under 1 eV in r²SCAN, it missed 76 measured coefficients by 24 μV/K in the median, and nine in ten by under 100. Our checks add no k-points between the lines that a note describes, so a value can occasionally be off by several times what they show, above all where many bands cross near an edge, as in a supercell."}, "notes": ["Each mass is that of one parabolic band with as many holes and the same conductivity or Seebeck coefficient. Those are of the holes alone, and count the undoped crystal's own among them.", "While one sign of carrier conducts, the coefficient depends on how the relaxation time changes with energy, and not on its length. The second set of values has scattering in proportion to the density of states, which in doped crystals missed measurements by more, nearly always falling short, and sometimes had the wrong sign.", "Doping only moves the Fermi level in the static crystal's bands, which is crude at 10²¹ per cm³. Phonon drag and polarons are left out, and whether the crystal can be so doped or so heated isn't calculated.", "The remaining notes are on the crystal's structure and ground state.", "Without spin–orbit coupling, a narrow gap in r²SCAN+rVV10 of a compound of Sb, Te, Hg or Tl can be too wide as well as too narrow.", "With spin–orbit coupling a gap in r²SCAN+rVV10 is usually too narrow, so it needn't be nearer the real one than the gap without."], "caution": "Some of these results are doubtful; see the notes after them.", "structure": {"cell": {"a": 4.486, "c": 12.738}, "sites": [["Ca", "1a", 0, 0, 0], ["Ca", "2h", 0.5, 0.5, 0.2498], ["Sn", "1b", 0, 0, 0.5], ["Te", "1c", 0.5, 0.5, 0], ["Te", "1d", 0.5, 0.5, 0.5], ["Te", "2g", 0, 0, 0.2499]], "relaxed_in": "r²SCAN+rVV10", "starting_structure": "a calculated one, made by putting other elements into a structure from the Materials Project or the Crystallography Open Database and relaxing it with the learned potential PET-OMat"}, "values": {"net_doping_per_cm3": [1e+18, 1e+19, 1e+20, 1e+21], "seebeck_coefficient_microvolt_per_K": {"300 K": [383, 187, 36, null], "600 K": [446, 251, 78, null], "900 K": [291, 293, 120, null]}, "seebeck_coefficient_with_scattering_by_density_of_states_microvolt_per_K": {"300 K": [368, 171, 15, null], "600 K": [423, 226, 41, null], "900 K": [336, 258, 68, null]}, "seebeck_coefficient_by_axis_microvolt_per_K": {"a": {"300 K": [383, 187, 36, null], "600 K": [446, 251, 78, null], "900 K": [291, 293, 120, null]}, "c": {"300 K": [320, 132, 60, null], "600 K": [396, 237, 134, null], "900 K": [-313, null, null, null]}}, "conductivity_over_relaxation_time_1e18_per_ohm_m_s": {"300 K": [0.27, 2.6, 18, null], "600 K": [0.23, 2.2, 17, null], "900 K": [0.3, 1.9, 15, null]}, "conductivity_over_relaxation_time_by_axis_1e18_per_ohm_m_s": {"a": {"300 K": [0.4, 3.9, 27, null], "600 K": [0.34, 3.3, 25, null], "900 K": [0.45, 2.8, 22, null]}, "c": {"300 K": [0.00026, 0.002, 0.0094, null], "600 K": [0.00016, 0.0014, 0.011, null], "900 K": [0.00064, 0.0014, null, null]}}, "undoped_seebeck_coefficient_microvolt_per_K": {"300 K": 156, "600 K": 92, "900 K": 36}, "undoped_seebeck_coefficient_with_scattering_by_density_of_states_microvolt_per_K": {"300 K": 122, "600 K": 208, "900 K": 186}, "undoped_seebeck_coefficient_by_axis_microvolt_per_K": {"a": {"300 K": 160, "600 K": 93, "900 K": 37}, "c": {"300 K": -1124, "600 K": -621, "900 K": -474}}, "undoped_conductivity_over_relaxation_time_1e18_per_ohm_m_s": {"300 K": 9.4e-06, "600 K": 0.015, "900 K": 0.22}, "undoped_conductivity_over_relaxation_time_by_axis_1e18_per_ohm_m_s": {"a": {"300 K": 1.4e-05, "600 K": 0.023, "900 K": 0.33}, "c": {"300 K": 9.5e-08, "600 K": 9.1e-05, "900 K": 0.001}}, "undoped_carriers_of_each_sign_per_cm3": {"300 K": 20000000000000.0, "600 K": 3.8e+16, "900 K": 6.6e+17}, "fermi_level_below_the_valence_band_top_eV": {"300 K": [-0.06, 0.01, 0.17, null], "600 K": [-0.17, -0.04, 0.16, null], "900 K": [-0.27, -0.11, 0.13, null]}, "conductivity_mass_in_electron_masses": {"300 K": [0.11, 0.11, 0.16, null], "600 K": [0.12, 0.13, 0.17, null], "900 K": [0.15, 0.15, 0.19, null]}, "seebeck_mass_in_electron_masses": {"300 K": [0.42, 0.4, 0.26, null], "600 K": [0.35, 0.34, 0.29, null], "900 K": [0.33, 0.33, 0.32, null]}, "highest_power_factor_over_relaxation_time_1e10_W_per_m_K2_s": {"300 K": 9.0, "600 K": 17, "900 K": 28}, "doping_at_that_power_factor_per_cm3": {"300 K": 1e+19, "600 K": 7e+20, "900 K": 8e+20}, "seebeck_coefficient_at_that_power_factor_microvolt_per_K": {"300 K": 174, "600 K": 54, "900 K": 69}, "with_a_coefficient_of_at_least_100_microvolt_per_K": {"highest_power_factor_over_relaxation_time_1e10_W_per_m_K2_s": {"600 K": 16, "900 K": 23}, "doping_at_that_power_factor_per_cm3": {"600 K": 3e+19, "900 K": 5e+19}, "seebeck_coefficient_at_that_power_factor_microvolt_per_K": {"600 K": 175, "900 K": 169}}, "gap_of_these_bands_eV": 0.67}, "ground_state": {"method": "r²SCAN+rVV10", "program": "dft", "energy_above_hull_meV_per_atom": 12, "magnetic_order": "none"}, "notes_on_the_results": {"notes": ["The undoped crystal's own electrons and holes change the coefficient by 10 μV/K or more up to 10¹⁸ per cm³ at 900 K, and the second set's often at heavier doping and lower temperature too. Those values hang on the gap, and on giving electrons and holes the same relaxation time. r²SCAN usually makes a gap too narrow. HSE06 gives these bands a gap of 0.86 eV.", "The bands have a gap of 0.67 eV, against a gap of 0.81 eV without spin–orbit coupling.", "The sums count the calculated bands' states within 1.2 eV of the band edges, with BoltzTraP2's limit on the Fermi function's argument (fd._FD_XMAX) set to 60. For the second set, our script finds the mean squared velocity at each energy in bins of 0.005 meV, on up to eight randomly shifted k-meshes.", "BoltzTraP2 interpolated the bands from 559 k-points that symmetry leaves distinct, and misses further points near the edges by about 8 meV. The crystal's lattice planes lie up to 12.7 Å apart, so each k-point near a band edge was put on a line of 16 across the zone, at right angles to those planes. As a check, the sums were repeated with lines of half as many, and with a Fourier series that is smoother from one line to the next, each time with other random shifts. That changes the given tables of Seebeck coefficients and conductivities by 5% or less, with a coefficient's size taken as at least 86 μV/K and at most 500. Any that it changes by over 5%, or doesn't give, is null, as is an axis's coefficient wherever its conductivity is. So is any mass or power factor that rests on one, or itself changes by over 10%, or whose best doping isn't settled.", "The undoped values hang on the gap, and the coefficient above all on the assumption that electrons and holes have the same relaxation time. At 300 and 600 K they hold only for a perfect crystal, since a real one's defects can outnumber so few carriers.", "A Seebeck coefficient is also null where the Fermi level would lie over 0.5 eV beyond the gap, which wasn't calculated.", "The values without an axis are for grains of all orientations side by side. It can conduct under 5% as well along c as it does at best, so the coefficient there is of little use, and a few carriers of the other sign can set it.", "The highest power factor is sought among the dopings of 10¹⁷ to 10²¹ per cm³ that give the coefficient the carriers' own sign, and leave the Fermi level within 0.5 eV of the gap. At 600 and 900 K it is still rising at one of those limits. At 600 and 900 K its coefficient is under 100 μV/K in size, so the carriers' own conduction of heat would leave a poor thermoelectric."]}, "run_times": {"this_property": ["r²SCAN single point, 2 runs (8 atoms): 7 s (32 k-points) and 12 s (144 k-points) on 4 vCPUs (AMD EPYC).", "r²SCAN single point with band energies, 2 runs (8 atoms, 100 k-points): 11 s (bands at 4 k-points) and 20 s (bands at 69 k-points) on 4 vCPUs (AMD EPYC).", "r²SCAN+SOC single point with band energies, 4 runs (8 atoms, 100 k-points): from 13 s (bands at 26 k-points) to 41 s (bands at 150 k-points) on 16 vCPUs (AMD EPYC), summing to 1.8 min.", "r²SCAN+SOC single point with band energies, 2 runs (8 atoms, 100 k-points): 4.5 min (bands at 137 k-points) and 5.6 min (bands at 138 k-points) on 4 vCPUs (Intel Xeon).", "BoltzTraP2, band interpolation and Boltzmann transport, 3 runs (8 atoms, 5 bands): from 9 s (409 irreducible k-points) to 13 s (559 irreducible k-points) on 4 vCPUs (AMD EPYC), summing to 33 s.", "Together these used 75 vCPU-minutes."]}}